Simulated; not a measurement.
{"formula": "La8Sb3PTe4", "space_group": "R-3m", "property": "optical response and colour of a metal", "method": {"name": "r²SCAN+rVV10", "program": "dft", "known_error": "In our tests on 21 metals, its reflectance near 633 nm missed the measured one by 4 percentage points in the median, but by 19 to 28 in copper, TiN and AuAl₂, and in an earlier test by 38 in VN."}, "notes": ["The spectrum is that of independent particles, without local fields or spin–orbit coupling. The free electrons' damping isn't calculated, but taken as 0.1 eV. The transitions between bands are smeared by 0.1 eV, and their lifetimes, which would smooth peaks and dips, are left out.", "A reflectance is a flat surface's at normal incidence, and the colour is that of its mirror reflection in daylight. They and ε are means over polarisations. The film is free-standing and has that mean ε, and the sunlight is AM1.5G. The sphere is far smaller than the wavelength, and a value for a range is a mean over photon energy.", "r²SCAN+rVV10 misplaces the f levels of La, so the transitions from or to them are unreliable.", "The lowest plasmon is taken as the first energy at which ε₁ rises through zero with an ε₂ under 2, or under 5 if that zero is sharp. The strongest peak of energy loss can lie far higher."], "structure": {"cell": {"a": 9.086, "c": 22.441}, "sites": [["La", "6c", 0, 0, 0.2474], ["La", "18h", 0.1596, 0.8404, 0.5772], ["Sb", "9d", 0.5, 0, 0.5], ["P", "3b", 0, 0, 0.5], ["Te", "3a", 0, 0, 0], ["Te", "9e", 0.5, 0, 0]], "relaxed_in": "r²SCAN+rVV10", "starting_structure": "a calculated one from the Alexandria database"}, "values": {"unscreened_plasma_energy_of_free_electrons_eV": 3.21, "least_unscreened_plasma_energy_over_polarisations_eV": 3.07, "polarisation_of_plasmon_and_onset": "none, as they are those of the mean ε", "lowest_plasmon_eV": 1.27, "interband_onset_eV": null, "width_of_clear_window_above_plasmon_eV": 0.0, "reflectance_percent": {"450 nm": 32, "550 nm": 30, "633 nm": 27, "650 nm": 27}, "permittivity_at_633_nm": {"ε1": 8.4, "ε2": 4.3}, "interband_ε2": {"0.5 eV": 11, "0.75 eV": 4.7, "1 eV": 2.0, "1.25 eV": 1.1, "1.5 eV": 1.0, "2 eV": 4.5, "3 eV": 8.2, "5 eV": 8.6}, "colour_CIELAB": {"L*": 61, "a*": -1, "b*": -3, "C*": 4}, "sunlight_absorbed_by_an_opaque_piece_percent": 63, "daylight_through_a_10_nm_film_percent": 53, "width_of_hyperbolic_range_eV": 0.0, "absorption_of_a_small_sphere_in_water_um2_per_um3": {"400 to 700 nm": 9.5, "700 to 1350 nm": 15}, "mean_interband_ε2_from_800_to_2500_nm": 3.3}, "ground_state": {"method": "r²SCAN+rVV10", "program": "dft", "energy_above_hull_meV_per_atom": 16, "magnetic_order": "none"}, "notes_on_the_results": {"notes": ["The free electrons' plasma energy is 3.21 eV (3.3 across c and 3.1 along c). With the transitions between bands, the lowest plasmon lies at 1.27 eV, where the mean ε₁ rises through zero and ε₂, with the free electrons' part, is 1.5.", "Up to 8 eV, the mean ε₂ of the transitions between bands has a local peak of 9.4 at 4.2 eV. It is already over 1 at 0.3 eV, the lowest energy that is looked at, so no onset is given. But it falls under 1 higher up. Counting only energies below 5 eV, it stays there longest from 1.29 eV, and that stretch ends at 1.49 eV. It is over 1 at the plasmon, so no clear window, in which it would stay under 1, opens there.", "Between 0.5 and 5 eV, a small sphere of it in water absorbs with its most prominent peak at 1.13 eV, where its cross-section for each volume is 56 μm² per μm³ and ε is −3.2 + 2.0i. The sphere's plasmon needs ε₁ near −3.5 and a small ε₂."]}, "run_times": {"this_property": ["r²SCAN+rVV10 single point with independent-particle optics (16 atoms, 5×5×5 k-mesh, 340 bands, k·p interpolation between the k-points): 78 s on 16 vCPUs (AMD EPYC)."]}}